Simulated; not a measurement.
{"formula": "Ti6Mn5Ga", "space_group": "Immm", "property": "Bader charges", "method": {"name": "r²SCAN, with Bader's analysis of the density", "program": "our DFT code", "known_error": "In our tests on over 100 crystals, our DFT code's and VASP's mean charges of an element differed by 0.01 e in the median, and by about 0.3 e at most, in perchlorates, where our DFT code's match a calculation with all the electrons."}, "notes": ["A Bader charge is not an oxidation state: in a salt it's usually smaller, and in an alloy it also counts how the atoms share the space.", "Our own script averages the atoms' charges, and gives any maximum of the density on a bond between two like atoms of a non-metal or metalloid to those atoms.", "Electrons between the atoms, as in an electride, count as an atom's unless the density has a maximum there.", "The remaining notes are on the crystal's structure and ground state.", "r²SCAN can give a metal moments that are too large, or that the real one lacks, and can choose the wrong order."], "values": {"mean_charges_e": {"Ti": 1.07, "Mn": -1.04, "Ga": -1.22}, "mean_basin_volumes_Å3": {"Ti": 11.1, "Mn": 17.7, "Ga": 19.7}}, "structure": {"cell": {"a": 4.374, "b": 6.143, "c": 13.014}, "sites": [["Ti", "4g", 0, 0.2406, 0], ["Ti", "8l", 0, 0.2553, 0.3293], ["Mn", "2b", 0, 0.5, 0.5], ["Mn", "4i", 0, 0, 0.166], ["Mn", "4j", 0.5, 0, 0.3324], ["Ga", "2c", 0.5, 0.5, 0]], "relaxed_in": "r²SCAN", "starting_structure": "a calculated one from the Alexandria database"}, "ground_state": {"method": "r²SCAN", "program": "our DFT code", "energy_above_hull_meV_per_atom": 26, "magnetic_order": "ferrimagnetic"}, "run_times": {"this_property": ["Our DFT code, r²SCAN single point with Bader charges (12 atoms, 480 k-points, spin-polarised): 65 s on 16 vCPUs (AMD EPYC)."]}}